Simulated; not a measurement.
{"formula": "Cs11RbO3", "space_group": "Pmn2_1", "property": "Bader charges", "method": {"name": "r²SCAN+rVV10, with Bader's analysis of the density", "program": "our DFT code", "known_error": "In our tests on over 100 crystals, our DFT code's and VASP's mean charges of an element differed by 0.01 e in the median, and by about 0.3 e at most, in perchlorates, where our DFT code's match a calculation with all the electrons."}, "notes": ["Sites are numbered by element in the order of the structure's list, and are given only where an element's atoms differ by 0.05 e or more.", "A Bader charge is not an oxidation state: in a salt it's usually smaller, and in an alloy it also counts how the atoms share the space.", "Our own script averages the atoms' charges, and gives any maximum of the density on a bond between two like atoms of a non-metal or metalloid to those atoms.", "Electrons between the atoms, as in an electride, count as an atom's unless the density has a maximum there."], "caution": "The crystal's structure or ground state is in some doubt; see the notes after the results.", "values": {"mean_charges_e": {"Cs": 0.49, "Rb": -0.83, "O": -1.45}, "charges_of_unlike_sites_e": {"Cs1": 0.33, "Cs2": 0.49, "Cs3": 0.6, "Cs4": 0.63, "Cs5": 0.63, "Cs6": 0.47, "Cs7": 0.43, "Cs8": 0.48}, "mean_basin_volumes_Å3": {"Cs": 69.6, "Rb": 173.9, "O": 19.7}, "electrons_outside_the_atoms_per_formula_unit": 0.26}, "structure": {"cell": {"a": 16.619, "b": 13.59, "c": 9.189}, "sites": [["Cs", "2a", 0, 0.0697, 0], ["Cs", "2a", 0, 0.164, 0.4226], ["Cs", "2a", 0, 0.5899, 0.4183], ["Cs", "2a", 0, 0.7908, 0.1424], ["Cs", "2a", 0, 0.8598, 0.5309], ["Cs", "4b", 0.17, 0.9438, 0.2957], ["Cs", "4b", 0.209, 0.7124, 0.6131], ["Cs", "4b", 0.2206, 0.6544, 0.1788], ["Rb", "2a", 0, 0.4284, 0.9102], ["O", "2a", 0, 0.9901, 0.2722], ["O", "4b", 0.1188, 0.744, 0.3691]], "relaxed_in": "r²SCAN+rVV10", "starting_structure": "a calculated one from the Materials Cloud three-dimensional crystals database, as copied in the data set Massive Atomic Diversity"}, "ground_state": {"method": "r²SCAN+rVV10", "program": "our DFT code", "energy_above_hull_meV_per_atom": 5, "magnetic_order": "none", "kind_of_order_is_decided_in_this_method": false}, "notes_on_the_results": {"notes": ["The density has maxima away from the nuclei, whose 0.26 electrons per formula unit belong to no atom.", "The basins leave out 4% of the cell, where the density is under 0.001 electrons per bohr³ or belongs to no atom.", "The remaining notes are on the crystal's structure and ground state.", "A rougher run with a net moment of 2 μB held in the primitive cell lay 6.0 meV per atom lower, so a state with moments probably lies lower."]}, "run_times": {"this_property": ["Our DFT code, r²SCAN+rVV10 single point with Bader charges (30 atoms, 54 k-points): 2.8 min on 16 vCPUs (AMD EPYC)."]}}